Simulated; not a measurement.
{"formula": "Ni3Cu2Ge", "space_group": "Cmmm", "property": "orbital make-up of the electronic states", "method": {"name": "r²SCAN, with Löwdin's projections of the states", "program": "our DFT code", "known_error": "In our tests on 61 crystals, our DFT code and VASP agreed within 0.05 eV on a centre and 1 point on a share nine times in ten, but another choice of orbitals often changes a share by 10 to 60% of itself, and typically moves a centre by 0.1 eV, or by 0.3 for an early metal's d and 0.7 for a metal's p."}, "notes": ["Our DFT code projects the states on free atoms' orbitals, made orthogonal by Löwdin's method, and our own script averages over energy, so counts and shares are approximate.", "A shell's centre is the mean energy of the middle 80% of its filled states, over all its element's atoms, and its marks are the means around their 10% and 90% points. Its count includes its share of the bonds, so a formally empty shell has one too.", "Energies are from the Fermi level, and states are counted down to −12 eV, or −17 for Ge 4s and Ge 4p. A shell may have gaps between its marks, so its centre is a mean and needn't be a level. Weight in a distant band can pull a mark far out, and the centre too.", "Densities of states are of both spins, and are converged to about 5%, except beside narrow peaks and in dips. Those at the Fermi level are averaged over about 0.1 eV, so beside a steep edge they take in its tail.", "The rest of the states lies in shells that aren't named, such as most elements' outer s, or in no orbital, as between the atoms. Most metals' empty p shells aren't projected on, so their neighbours' counts and shares take in part of that weight."], "values": {"filled_shells": {"Ni 3d": {"electrons_per_atom": 8.9, "centre_eV": -1.83, "lower_mark_eV": -4.0, "upper_mark_eV": -0.7}, "Cu 3d": {"electrons_per_atom": 9.7, "centre_eV": -3.07, "lower_mark_eV": -4.4, "upper_mark_eV": -1.3}, "Ge 4s": {"electrons_per_atom": 1.5, "centre_eV": -9.79, "lower_mark_eV": -11.8, "upper_mark_eV": -3.5}, "Ge 4p": {"electrons_per_atom": 3.1, "centre_eV": -4.91, "lower_mark_eV": -7.4, "upper_mark_eV": -1.8}}, "states_at_the_fermi_level_per_eV_per_atom": 0.36, "mean_states_per_eV_per_atom_in_ranges_from_the_fermi_level": {"−1.5 to 0 eV": 1.82, "−0.3 to 0 eV": 0.52, "0 to 0.3 eV": 0.32, "0 to 1.5 eV": 0.38}, "shares_at_the_fermi_level_percent": {"Ni 3d": 60, "Cu 3d": 12, "Ge 4p": 11, "Ge 4s": 3, "the rest": 14}, "states_at_the_fermi_level_per_eV_per_atom_of_its_element": {"Ni 3d": 0.44, "Cu 3d": 0.13, "Ge 4s": 0.066, "Ge 4p": 0.24}}, "structure": {"cell": {"a": 3.696, "b": 10.877, "c": 3.345}, "sites": [["Ni", "2a", 0, 0, 0], ["Ni", "4i", 0, 0.3371, 0], ["Cu", "4j", 0, 0.1712, 0.5], ["Ge", "2c", 0.5, 0, 0.5]], "relaxed_in": "r²SCAN", "starting_structure": "a calculated one from the Alexandria database"}, "ground_state": {"method": "r²SCAN", "program": "our DFT code", "energy_above_hull_meV_per_atom": 58, "magnetic_order": "none"}, "notes_on_the_results": {"notes": ["Within 1.5 eV of the Fermi level the density of states, per eV and atom and averaged over about 0.1 eV, is highest (3.12) at −1.35 eV. It stays above half of that from −2.38 to −0.58 eV, which reaches beyond those 1.5 eV. Within 1.5 eV of the Fermi level it is lowest (0.29) at the upper end of that range."]}, "run_times": {"this_property": ["Our DFT code, r²SCAN single point with density of states (6 atoms, 1,100 k-points, 7,220-point k-mesh for the density of states): 24 s on 16 vCPUs (AMD EPYC)."]}}